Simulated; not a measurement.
{"formula": "TaMn4Ir", "space_group": "F-43m", "property": "plasma frequency and Fermi velocity", "method": {"name": "r²SCAN", "program": "The DFT code and BoltzTraP2 26.3.1", "known_error": "In our tests on 28 metals, its plasma frequencies missed the measured ones by 13% in the median and were mostly too high, most of all in the magnets Fe and FeSn, at 1.7 and 2.6 times the measured."}, "notes": ["BoltzTraP2 interpolated the bands from 320 irreducible k-points. The sums over the Fermi surface are at 300 K, without spin–orbit coupling, averaged over magnetic domains. The plasma frequency is Drude's, unscreened. All electrons are taken to have one mean free path λ, which isn't calculated. Correlations that make electrons heavier are left out.", "These are the figures of the magnetic order that is given, and can change much with that order.", "The remaining notes are on the crystal's structure and ground state.", "r²SCAN can give a metal moments that are too large, or that the real one lacks, and can choose the wrong order."], "caution": "The crystal's structure or ground state is in some doubt; see the notes after the results.", "values": {"plasma_frequency_eV": 2.06, "rms_fermi_velocity_1e5_m_per_s": 1.95, "resistivity_times_mean_free_path_1e-16_ohm_m2": 24.6}, "structure": {"cell": {"a": 6.879}, "sites": [["Ta", "4a", 0, 0, 0], ["Mn", "16e", 0.6234, 0.6234, 0.6234], ["Ir", "4c", 0.25, 0.25, 0.25]], "relaxed_in": "r²SCAN", "starting_structure": "a calculated one from the Alexandria database"}, "ground_state": {"method": "r²SCAN", "program": "dft", "energy_above_hull_meV_per_atom": 174, "magnetic_order": "antiferromagnetic"}, "notes_on_the_results": {"notes": ["On their own k-mesh, these sums have 0.58 states per eV and atom at the Fermi level.", "The remaining notes are on the crystal's structure and ground state.", "In its magnetic order, a distortion strains the crystal by up to 1.1% and shifts atoms by up to 0.05 Å, which is averaged out in the structure that is given."]}, "run_times": {"this_property": ["r²SCAN single point with band energies, 5 runs (12 atoms, 490 k-points, spin-polarised): from 21 s (bands at 60 k-points) to 61 s (bands at 320 k-points) on 16 vCPUs (AMD EPYC), summing to 3.8 min.", "BoltzTraP2, band interpolation and Boltzmann transport, 3 runs (12 atoms, 14 bands): from 4 s (60 irreducible k-points) to 5 s (320 irreducible k-points) on 4 vCPUs (AMD EPYC), summing to 13 s.", "Together these used 61 vCPU-minutes."]}}